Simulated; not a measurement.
{"property": "capture of carriers at a defect's level", "host": "β-Ga₂O₃", "formula": "Ga2O3", "space_group": "C2/m", "defect": "F on a site of O next to a vacancy of Ga", "symbol": "F_O–v_Ga", "level": "(-1/-2)", "method": "Every value is calculated by DFT, and not measured, in our plane-wave PAW DFT code. Each is under its method's name: the screened hybrid HSE06; DD-r²SCAN, which is r²SCAN with a share of 1/ε∞ = 0.265 of unscreened exact exchange; the middle-range hybrid HISS; or plain r²SCAN, whose gap is too narrow. The cell has 170 sites, on r²SCAN's lattice, with one mean-value k-point and smooth cutoffs centred on 510 eV (HSE06 and HISS) and 570 eV (DD-r²SCAN and r²SCAN). Each charge's start came from a search of many sites, shapes and spins in r²SCAN and HSE06, on an earlier build. HSE06 relaxed those starts. To find two states that a downhill path joins, one charge's structure is then given the other charge and relaxed. Each method relaxed both states at those spins, and followed each along the line through the minima, with closed shells kept unpolarised. Lower electronic states were searched for at both minima's structures, and not at the other points. The points take a looser SCF tolerance than the default, which moved a test's energy by under 0.2 meV. Where the carrier leaves its orbital on the defect, the difference of the two curves is extended as a straight line. Levels have Kumagai and Oba's correction (Phys. Rev. B 89, 195205), and count from that method's own band edges. The ions beyond the cell are added, as a second vibration that a point charge displaces, to the relaxation energies, Huang–Rhys factors, light, barriers and cross-sections. Cross-sections follow Alkauskas, Yan and Van de Walle (Phys. Rev. B 90, 075202), on each method's anharmonic curves. All take HSE06's electron–phonon coupling with the bands within 26 meV of the edge, uncorrected for the cell's charge, and a point charge's Sommerfeld factor at HSE06's harmonic mean mass. That analysis is by our own code. There is no spin–orbit coupling, dispersion term, vibrational entropy or narrowing of the gap by vibrations.", "lab_check": {"result": "This kind missed most of the marks that were set before it was compared with measurements. Only its levels passed. The figures are HSE06's, mostly for Si, Ge and GaN, and no gate oxide or silicon nitride was checked.", "levels": "Passed in HSE06 and DD-r²SCAN, and missed in the other two. 55 of 57 were found, and missed by 0.13 eV on average (10% of the gap), and by up to 0.67. DD-r²SCAN's missed by 0.13, HISS's by 0.18 and r²SCAN's by 0.28. Differences within a host missed by 0.14 eV, which is 90% of their mean size, though those over 0.2 eV had the right sign in 93% of pairs. The only three in oxides (Ga₂O₃ and ZnO) were all about 0.4 eV too shallow (34 to 71% of their depth). HSE06's gaps of GaN and AlN are 8% too narrow, and the other hybrids' 5 to 16% too wide. Oxides' gaps may be further off.", "relaxation_energies": "Missed. 20 were too large by 0.17 eV on average (53% of the measured mean), as an offset and not a factor, and the other hybrids' were larger still. In GaN about 0.07 eV of that comes from how the measured ones are defined. Changes within a host were good to 28%, and those over 0.1 eV had the right sign in 96% of pairs. Ten phonon energies were 37% too low, largely as they leave out the ions beyond the cell.", "light": "Missed. All 16 energies were too low, by 0.45 eV on average (17%; DD-r²SCAN's missed by 12% and HISS's by 11%) and by up to 1.3 in ZnO, though changes over 0.2 eV within a host all had the right sign. Ten widths in GaN were within 11% on average, but their order was unreliable.", "cross_sections": "Missed badly. 30 of 44 got a value. The 16 that release under three times their relaxation energy were off by a median factor of 10, and by up to 10⁵. The other 14 were off by a median factor of about 6,000, and by up to 10¹⁰ or more, nearly all too low, as were all 7 at attractive centres.", "barriers": "Missed. The cross-sections' own had a value for only 11, which missed by 0.02 eV on average, or as much as their size. Of the 16 classical barriers on the curves, 8 were under 0.1 eV, and the rest were 0.12 to 2.3 eV. So a high barrier or a small cross-section here doesn't show that the real capture is slow."}, "known_error": "A random sample, of 69 levels of 25 defects, was repeated in HSE06 in a cell about twice as large, at one k-point. In gaps over 2 eV the levels moved by 0.3% of the gap on average, the relaxation energies by 1.5% of their mean and the barriers by 5% of theirs. In narrower gaps those were 1.3%, 7% and 27%, the last mostly in a few cases. Cross-sections typically moved under twofold, but at worst by over 10⁵ (in Ge). By the later, fuller set of those repeats, about one in nine distances between the minima, and one in seven Huang–Rhys factors, moved by 10% or more. Searching 26 crossings in all coordinates changed their barriers by about 20% of their mean, and lowered 5 by over 0.1 eV. In a small cell, VASP's HSE06 repeated 172 sums of the two relaxation energies to 0.3% of their mean in the wider gaps, and to 0.5% in the narrower. In one more it ended in another electronic state, and was 55% higher. A barrier that rests on an extended curve is rough. Searching 61 defects again, with three times the random moves, found a lower state at 7 of their 183 stable charges (4%).", "definitions": "Q is the mass-weighted distance along the straight line from the higher charge's minimum (x = 0) to the lower's (x = 1). A charge's relaxation energy is its energy at the other's structure above its own minimum. Its phonon energy is from the cell's curvature along Q about that minimum, and its Huang–Rhys factor counts the phonons in its relaxation. A barrier on the curves is the least classical energy at which the two states meet, with the carrier at its band's edge. Tunnelling or a crossing off the line can make a real activation energy far lower, and a repulsive centre's field adds to it. Marcus's is (released − λ)²/4λ, for the mean relaxation energy λ, where the two are within twofold. A capture is inverted if it releases more than the final charge's relaxation energy. Light's energies are vertical ones, between the level and that band's edge. They're given where they lie in the gap and both charges keep the carrier on the defect, and don't show that it glows. A width is at half height, for a Gaussian. It takes one vibration along the line for all those in the cell, and so is narrower than they would give wherever soft and stiff ones both take part. A cross-section is for direct capture by many phonons alone, into one final structure, and is the coefficient over √(3kT/m), with the density-of-states mass. It leaves out capture through excited or hydrogen-like states, other vibrations, Auger capture and light, so a real one can be far larger. The carrier is taken to be in its band, though many oxides trap holes by themselves. A host's atom between the sites, with an empty site beside it, has sometimes just swung aside by about 1 Å, with its bonds whole. A small v is a vacancy.", "notes_with_values_in_HSE06_unless_they_name_another_method": ["In this host HSE06 traps a hole with no defect, about 0.24 eV from its band's edge. So a defect binds one only by as much as its level is deeper than that.", "Some of these results are doubtful; see the notes after them."], "band_gap_eV": {"HSE06": 4.21, "DD-r²SCAN": 5.54, "HISS": 5.39, "r²SCAN": 3.02}, "level_above_valence_band_eV": {"HSE06": 2.23, "DD-r²SCAN": 3.08, "HISS": 2.91, "r²SCAN": 1.38}, "distance_between_the_minima_u½Å": {"HSE06": 2.47, "DD-r²SCAN": 2.49, "HISS": 2.56, "r²SCAN": 2.32}, "longest_move_of_an_atom_Å": {"HSE06": 0.18, "DD-r²SCAN": 0.19, "HISS": 0.2, "r²SCAN": 0.17}, "part_of_each_relaxation_energy_from_ions_beyond_the_cell_eV": 0.3, "states": [{"charge": -1, "net_spin_μB": 1, "structure_in_HSE06": "One Ga lies between the sites, with 6 O at 1.96 to 2.04 Å. One F lies on a 3-fold site of O, with 2 Ga at 1.95 Å and 1 O at 2.53 Å. A 4-fold site of Ga is empty, 1.81 Å from the Ga and 1.93 Å from the F. A 4-fold site of Ga is empty, 1.80 Å from the Ga and 5.53 Å from the F. The two empty sites are 3.61 Å apart. Those two atoms are 3.73 Å apart.", "relaxation_energy_eV": {"HSE06": 1.22, "DD-r²SCAN": 1.34, "HISS": 1.4, "r²SCAN": 0.87}, "phonon_energy_meV": {"HSE06": 36, "DD-r²SCAN": 37, "HISS": 37, "r²SCAN": 34}, "Huang_Rhys_factor": {"HSE06": 30.0, "DD-r²SCAN": 32.0, "HISS": 34.0, "r²SCAN": 21.0}}, {"charge": -2, "net_spin_μB": 0, "structure_in_HSE06": "One Ga lies between the sites, with 6 O at 1.96 to 2.05 Å. One F lies on a 3-fold site of O, with 2 Ga at 1.95 to 1.96 Å and 1 O at 2.53 Å. A 4-fold site of Ga is empty, 1.82 Å from the Ga and 1.93 Å from the F. A 4-fold site of Ga is empty, 1.79 Å from the Ga and 5.52 Å from the F. The two empty sites are 3.61 Å apart. Those two atoms are 3.74 Å apart.", "relaxation_energy_eV": {"HSE06": 1.3, "DD-r²SCAN": 1.38, "HISS": 1.43, "r²SCAN": 1.15}, "phonon_energy_meV": {"HSE06": 39, "DD-r²SCAN": 40, "HISS": 40, "r²SCAN": 38}, "Huang_Rhys_factor": {"HSE06": 29.0, "DD-r²SCAN": 31.0, "HISS": 32.0, "r²SCAN": 26.0}}], "electron_capture": {"reaction": "F_O–v_Ga(-1) + e⁻ → F_O–v_Ga(-2)", "centre": "repulsive", "energy_released_eV": {"HSE06": 1.98, "DD-r²SCAN": 2.46, "HISS": 2.48, "r²SCAN": 1.65}, "barrier_on_the_curves_eV": {"HSE06": 0.09, "r²SCAN": 0.05}, "Marcus's_barrier_eV": {"HSE06": 0.1, "DD-r²SCAN": 0.22, "HISS": 0.2, "r²SCAN": 0.1}, "emitted_light_eV": {"HSE06": 0.68, "DD-r²SCAN": 1.08, "HISS": 1.05, "r²SCAN": 0.49}, "its_width_at_0_K_eV": {"DD-r²SCAN": 0.59, "HISS": 0.6}, "absorbed_light_that_frees_the_carrier_eV": {"HSE06": 3.21, "DD-r²SCAN": 3.8, "HISS": 3.88, "r²SCAN": 2.51}, "direct_multiphonon_cross_section_at_300_K_cm²": {"HSE06": 2.1e-18, "DD-r²SCAN": 8.1e-20, "HISS": 1.3e-19, "r²SCAN": 5.2e-18}, "its_range_among_the_hybrids_in_decades": 1.4, "in_HSE06": {"coupling_eV_per_u½Å": 0.01, "coupling_taken_at": "F_O–v_Ga(-2)", "Sommerfeld_factor_at_300_K": 0.029, "coefficient_at_300_K_cm³_per_s": 4.7e-11, "cross_section_cm²": {"150 K": 4.3e-19, "450 K": 5.1e-18}, "its_activation_energy_near_300_K_eV": 0.06}}, "hole_capture": {"reaction": "F_O–v_Ga(-2) + h⁺ → F_O–v_Ga(-1)", "centre": "attractive", "energy_released_eV": {"HSE06": 2.23, "DD-r²SCAN": 3.08, "HISS": 2.91, "r²SCAN": 1.38}, "barrier_rests_on_an_extended_curve_in": "HSE06, DD-r²SCAN, HISS and r²SCAN", "Marcus's_barrier_eV": {"HSE06": 0.18, "DD-r²SCAN": 0.54, "HISS": 0.4, "r²SCAN": 0.03}, "emitted_light_eV": {"HSE06": 1.0, "DD-r²SCAN": 1.74, "HISS": 1.51, "r²SCAN": 0.51}, "its_width_at_0_K_eV": {"HSE06": 0.54, "DD-r²SCAN": 0.58, "HISS": 0.6}, "absorbed_light_that_frees_the_carrier_eV": {"HSE06": 3.53, "DD-r²SCAN": 4.46, "HISS": 4.34, "r²SCAN": 2.53}, "doubts_on_the_cross_section": "An attractive centre often captures much faster through its hydrogen-like states.", "direct_multiphonon_cross_section_at_300_K_cm²": {"HSE06": 1.1e-16, "DD-r²SCAN": 1.7e-20, "HISS": 8.4e-19, "r²SCAN": 3e-15}, "its_range_among_the_hybrids_in_decades": 3.8, "in_HSE06": {"coupling_eV_per_u½Å": 0.0048, "coupling_taken_at": "F_O–v_Ga(-1)", "Sommerfeld_factor_at_300_K": 56.0, "coefficient_at_300_K_cm³_per_s": 6.3e-10, "cross_section_cm²": {"150 K": 7.4e-17, "450 K": 2e-16}, "its_activation_energy_near_300_K_eV": 0.03}}, "agreement_between_methods": {"the_level_lies": {"in the gap's upper half": "HSE06, DD-r²SCAN and HISS", "in the gap's lower half": "r²SCAN"}, "the_lower_barrier_on_the_curves_is": {"the electron's": "HSE06, DD-r²SCAN, HISS and r²SCAN"}, "the_electron's_capture_is": {"inverted": "HSE06, DD-r²SCAN, HISS and r²SCAN"}, "the_hole's_capture_is": {"inverted": "HSE06, DD-r²SCAN, HISS and r²SCAN"}, "range_of_λ_among_the_hybrids_as_percent_of_its_mean": 11}, "atoms_in_HSE06": {"orbital_that_takes_the_carrier": "By Löwdin's projections at x = 0.5 and one k-point, which can make like atoms differ, it has 83% on O5 (mostly p), and 1% on the half of the atoms that is furthest from the defect.", "bonds_and_near_distances_that_change_most_Å_from_-1_to_-2": ["O8–Ga4 2.041 → 2.234", "Ga5–O11 2.022 → 2.183", "Ga4–O5 1.972 → 1.813", "O5–Ga5 1.975 → 1.817", "O10–Ga6 2.096 → 2.003", "O5–O1 3.057 → 3.141", "O5–O2 3.050 → 3.122", "Ga2–O9 2.043 → 1.975", "O1–O2 2.845 → 2.889"], "shortest_distances_between_a_vacancy's_neighbours_Å": ["O–O 2.86 → 2.86 (3.04 in the perfect crystal)", "O–O 2.84 → 2.89 (3.04 in the perfect crystal)", "O–O 2.99 → 2.99 (2.96 in the perfect crystal)", "O–O 2.99 → 3.00 (2.96 in the perfect crystal)", "O–O 2.99 → 3.00 (2.96 in the perfect crystal)", "O–O 2.99 → 3.01 (2.96 in the perfect crystal)"], "columns": "atom | place at x = 0, in Å from the defect's middle | move to x = 1, in Å | moments at x = 0 and 1, in μB | Bader charges likewise", "about_those_places": "The cell is periodic, and some of these atoms lie nearer to each other, or to the defect's middle, by their images in the next cell than by these places."}, "curves_in_HSE06": {"columns": "x | Q in u½Å | the cell's energy in eV above its own minimum, of F_O–v_Ga(-1) | of F_O–v_Ga(-2). Brackets mark a point that the curve leaves out, as one charge's electrons are changing their state there or before it, and a dash one that wasn't obtained.", "points": ["-1.64 | -4.05 | 2.623 | 6.257", "-1.22 | -3.01 | 1.412 | 4.532", "-0.80 | -1.98 | 0.603 | 3.072", "-0.39 | -0.96 | 0.139 | 1.875", "0.00 | 0.00 | 0.000 | 1.007", "0.25 | 0.62 | 0.058 | 0.581", "0.50 | 1.23 | 0.233 | 0.265", "0.75 | 1.85 | 0.525 | 0.068", "1.00 | 2.47 | 0.928 | 0.000", "1.36 | 3.36 | (1.606) | 0.153", "1.71 | 4.21 | (2.179) | 0.618", "2.05 | 5.05 | – | 1.421", "2.39 | 5.89 | – | 2.626"]}, "host_crystal": {"primitive_cell_Å": ["0.0000 3.0398 0.0000", "-1.3888 0.0000 5.6410", "6.1283 -1.5199 0.0022"], "supercell_matrix": [[-2, -2, -1], [-4, 1, 0], [1, -1, -2]], "nearest_image_Å": 12.6, "means_over_directions_in_r²SCAN": {"optical_permittivity": 3.78, "static_permittivity": 11.0, "mean_longitudinal_optical_phonon_meV": 80}, "masses_of_one_band_and_valley_in_HSE06": {"electron": {"density_of_states": 0.27, "harmonic_mean": 0.27}, "hole": {"density_of_states": 3.7, "harmonic_mean": 3.6}}}, "notes_on_the_results": {"notes_with_values_in_HSE06_unless_they_name_another_method": ["This F_O–v_Ga(-2) lies 0.13 eV above the lowest that was found at that charge, and so is metastable. The level between the two charges' lowest states is at 2.09 eV from the valence band's edge."]}, "run_times": ["HSE06 relaxation and search for lower electronic states in our DFT code, 4 runs (169 atoms): 20 to 37 s each on one H100.", "HSE06 in our DFT code: both charges' relaxations, the points of both curves, and the searches for lower electronic states (169 atoms): 202 s on one H100.", "HSE06 relaxation of the perfect supercell, and band edges in the primitive cell, in our DFT code (170 atoms): 19 s on one H200.", "HSE06 electron–phonon couplings with the band edges in our DFT code (169 atoms): 195 s on one H100.", "DD-r²SCAN in our DFT code: both charges' relaxations, the points of both curves, and the searches for lower electronic states (169 atoms): 303 s on one H100.", "DD-r²SCAN relaxation of the perfect supercell, and band edges in the primitive cell, in our DFT code (170 atoms): 23 s on one H200.", "HISS in our DFT code: both charges' relaxations, the points of both curves, and the searches for lower electronic states (169 atoms): 266 s on one H100.", "HISS relaxation of the perfect supercell, and band edges in the primitive cell, in our DFT code (170 atoms): 51 s on one H200.", "r²SCAN in our DFT code: both charges' relaxations, the points of both curves, and the searches for lower electronic states (169 atoms): 975 s on 32 vCPUs (AMD EPYC 9755).", "r²SCAN relaxation of the perfect supercell, and band edges in the primitive cell, in our DFT code (170 atoms): 30 s on 32 vCPUs (AMD EPYC)."]}